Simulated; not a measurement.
{"what": "Modifying a surface, as before an etch: added Cl, on bare Cu(100)", "coverage": "4 Cl atoms in the cell, which is 3.9 per nm², or 1/4 for each (1×1) cell of the unreconstructed face", "series": "The coverage changes, through 1, 4, 8, 12 and 16 in the cell.", "method": "Plane-wave PAW DFT in our DFT code, with a smooth cutoff centred on 570 eV, a Γ-centred 3×3 mesh, a dipole correction, and Gaussian smearing of 0.2 eV, extrapolated to zero. Slabs and gases were relaxed in r²SCAN+rVV10. RPBE and rev-vdW-DF2 are single points on the r²SCAN+rVV10 structures and lattice, and of those only rev-vdW-DF2 has dispersion. The cell keeps the untreated lattice, so a modified layer can be strained. Energies have no zero-point, thermal or spin–orbit terms, and none is a barrier. Each slab's energy had a search for lower electronic states, spin-polarised ones included. Each gas is the lowest of a few shapes, in each functional's own lowest spin, which needn't be the measured ground state.", "starting_surface": "Cu₈₀, over 101.4 Å². The slab was cut from the bulk crystal, with 5 atomic layers. The lowest 2 are held at the bulk's places.", "search": "Basin hopping with short anneals, on the learned potentials PET-MAD-XS and PET-MAD-S (1.6), which have no spin, tried 9,164 structures, with the added atoms on the surface, in its bonds and beneath it. The lowest structures with other added elements were also tried here, first on a learned potential. The surface's own atoms could move, but none was added or lost. A structure didn't count if a molecule had come off, if two like added atoms had bonded, if one lay among the held atoms, or if it stood over 6 Å above the starting top. DFT calculated 16 of them and relaxed 7, with PET-MAD-S choosing the optimiser's steps. DFT ranked them without spin, apart from the few that had a search for lower states. The lowest in this cell needn't be the real surface's form, nor one that it can reach.", "known_errors": "This kind's check against measurements passed for structures, and missed for energies and levels. In r²SCAN+rVV10, 25 bond lengths of adatoms on metals, Si and Ge were off by a mean 1.3% (0.03 Å), and the commonest site was right in all 30 layers, though for I on Ni(100) the lowest structure was a rebuilt one, and not the measured overlayer. It overbound H, O, Cl and I on metals by a mean 12% of the bond to the free atom (0.41 eV in 14 cases, against a mark of 8%), and by 28% in the four with a halogen. On those 14, rev-vdW-DF2 erred by 12% and RPBE by 5%. They take the lowest calculated coverage, which can be below the measured one. In r²SCAN+rVV10, eight changes of a work function, ionisation energy or electron affinity were off by a mean 38% (0.51 eV, against a mark of 25%), and 11 of 12 measured signs were right. The largest error was 87% (2.6 eV), for O on diamond, where the search found a rebuilt layer that the real surface needn't have. Against nine measured enthalpies of reactions among main-group gases, the bare electronic energies were off by a mean 2% (0.16 eV) in r²SCAN+rVV10, 8% in RPBE, 5% in rev-vdW-DF2 and 2% in HSE06. Against four of tungsten's fluorides, which also lack spin–orbit coupling, r²SCAN+rVV10 overbound by a mean 7% (0.9 eV). Removal energies haven't been checked against measurements, and aren't etch rates. They can jump by several eV between coverages, with how well the hole heals. Of about 1,600 whose remaining atoms another calculation also reached, a fifth were over 10% lower with the rest in its lowest known form. RPBE's removal energies can be far below the others'. In one test each on Si, TiN and HfO₂, relaxing the slabs in RPBE at its own volume raised them by 1, 5 and 19% (up to 0.65 eV), which closed under a fifth of that difference. A second search, twice as hard and from another seed, ended over 0.05 eV a cell above or below the first in 3 of 78 plain overlayers, and in 33 of 76 rebuilt layers. Those 33 differed by a median 3% of the mean reaction energy (0.04 eV), and four by over 10%. On the same structures and one k-point, VASP differed from our DFT code by a mean 0.7% in both 173 reaction energies (0.01 eV) and 100 removal energies (0.03 eV).", "lowest_structure_in_r²SCAN+rVV10": "The added atoms lie on the surface, and break none of its back bonds.", "reaction_energies_eV (negative is downhill)": [{"reaction": "1/2 Cl₂(g) → Cl(surface)", "mean_from_the_starting_surface": {"r²SCAN+rVV10": -2.5, "RPBE": -1.66, "rev-vdW-DF2": -2.1}, "methods_on_its_sign": "they agree", "mean_from_1_to_4_in_the_cell": {"r²SCAN+rVV10": -2.5, "RPBE": -1.67, "rev-vdW-DF2": -2.11}}, {"reaction": "Cl(g) → Cl(surface)", "mean_from_the_starting_surface": {"r²SCAN+rVV10": -3.81, "RPBE": -2.96, "rev-vdW-DF2": -3.51}, "methods_on_its_sign": "they agree"}, {"reaction": "HCl(g) → Cl(surface) + 1/2 H₂(g)", "mean_from_the_starting_surface": {"r²SCAN+rVV10": -1.54, "RPBE": -0.76, "rev-vdW-DF2": -1.24}, "methods_on_its_sign": "they agree"}], "taking_off_an_atom": {"about": "The energy to take one atom of the surface into the gas, alone or with ligands from within 5 Å. PET-MAD-S ranked up to 12 unlike atoms that have enough within that reach, mostly with only their own and the nearest others, and DFT relaxed what the easiest of those left behind. That had no further search, so each value is an upper bound on its reaction's energy in this cell. A lone atom was taken from a modified site. Bonds and moves are net changes, since a like atom can drop into the hole. Only these products were tried.", "from_this_surface": [{"leaves_as": "Cu(g)", "its_unpaired_electrons_in_r²SCAN+rVV10": 1, "energy_eV": {"r²SCAN+rVV10": 4.52, "RPBE": 3.15, "rev-vdW-DF2": 3.88}, "methods_on_the_sign": "they agree", "bonds_cut": {"Cu–Cu": 8, "Cu–Cl": 1}, "atoms_tried": 1, "largest_move_of_the_rest_Å": 0.14}, {"leaves_as": "CuCl(g)", "its_unpaired_electrons_in_r²SCAN+rVV10": 0, "energy_eV": {"r²SCAN+rVV10": 4.59, "RPBE": 2.79, "rev-vdW-DF2": 3.85}, "methods_on_the_sign": "they agree", "bonds_cut": {"Cu–Cu": 8, "Cu–Cl": 3}, "its_ligands": "It had 1 of its 1 ligand already.", "atoms_tried": 1, "largest_move_of_the_rest_Å": 0.09}, {"leaves_as": "CuCl₂(g)", "its_unpaired_electrons_in_r²SCAN+rVV10": 1, "energy_eV": {"r²SCAN+rVV10": 5.21, "RPBE": 3.01, "rev-vdW-DF2": 4.42}, "methods_on_the_sign": "they agree", "bonds_cut": {"Cu–Cu": 8, "Cu–Cl": 7}, "its_ligands": "It had 1 of its 2 ligands, and took 1 from other atoms.", "atoms_tried": 1, "largest_move_of_the_rest_Å": 0.07}], "from_the_starting_surface": [{"leaves_as": "Cu(g)", "its_unpaired_electrons_in_r²SCAN+rVV10": 1, "energy_eV": {"r²SCAN+rVV10": 4.73, "RPBE": 3.5, "rev-vdW-DF2": 4.13}, "methods_on_the_sign": "they agree", "bonds_cut": {"Cu–Cu": 8}, "atoms_tried": 1, "largest_move_of_the_rest_Å": 0.03}]}, "the_modified_layer": {"about": "All in r²SCAN+rVV10, as means over each group. For the surface's own atoms, two numbers are the values before and after the modification. Bonds are judged by distance. A back bond joins two of the starting surface's atoms, other than H and terminal groups, and counts as broken once it's 25% longer or another atom has gone into it. ICOHP (more negative for a stronger covalent bond, and not a bond energy) and the bond order ICOBI come from our DFT code's own, still provisional projection, and compare only between bonds of the same elements. Bader's charges are left out where their basins are in doubt. Löwdin's depend on the projection, and show only trends.", "added_atoms": [{"atoms": "4 Cl, bonded to 4 Cu", "height_over_those_Å": 1.67, "Bader_charge_e": -0.56, "Löwdin_charge_e": -0.48, "Cl–Cu": {"length_Å": 2.449, "ICOHP_eV": -0.93, "ICOBI": 0.12}}], "lowest_and_highest_added_atom_over_the_starting_top_Å": [1.68, 1.69], "mean_distance_to_the_nearest_like_added_atom_Å": {"Cl": 5.03}, "the_surface's_atoms": [{"atoms": "16 Cu, bonded to 1 Cl of the added atoms", "rise_Å": 0.02, "Bader_charge_e": [-0.02, 0.13], "change_of_Löwdin_charge_e": 0.13, "back_bonds_an_atom": {"before": 8.0, "kept": 8.0}, "kept_back_bonds": {"to": "Cu", "length_Å": [2.499, 2.509], "ICOHP_eV": [-0.91, -0.86], "ICOBI": [0.129, 0.121]}}], "broken_back_bonds_in_the_cell": 0}, "levels_eV": {"work_function_before_and_after": {"r²SCAN+rVV10": [4.59, 4.94], "RPBE": [4.34, 4.71], "rev-vdW-DF2": [4.76, 5.07]}, "its_change": {"r²SCAN+rVV10": 0.34, "RPBE": 0.37, "rev-vdW-DF2": 0.32}}, "other_structures": {"others_that_r²SCAN+rVV10_relaxed_to_within_0.01_to_0.2_eV_a_cell": 3, "some_with_other_sites_or_bonds (which needn't be the next lowest)": [{"r²SCAN+rVV10_energy_above_this_one_eV_a_cell": 0.73, "added_atoms": "3 Cl bonded to 4 Cu; 1 Cl bonded to 3 Cu. Broken bonds of the surface's own: 8. New ones: 6."}]}, "structure": {"about": "Relaxed in r²SCAN+rVV10, in Cartesian Å, and without its 32 deepest atoms.", "cell": [[10.07, 0.0, 0.0], [0.0, 10.07, 0.0], [0.0, 0.0, 27.0]], "added": ["Cl 5.04 7.55 10.77", "Cl 0.00 7.55 10.77", "Cl 5.04 2.51 10.77", "Cl 0.00 2.51 10.77"], "others": ["Cu 1.27 6.28 9.11", "Cu 6.31 1.25 9.11", "Cu 1.27 1.25 9.11", "Cu 6.31 6.28 9.11", "Cu 8.80 6.28 9.11", "Cu 8.80 1.25 9.11", "Cu 3.77 1.25 9.11", "Cu 3.77 6.28 9.11", "Cu 6.30 8.82 9.11", "Cu 6.30 3.79 9.11", "Cu 1.27 8.82 9.11", "Cu 1.27 3.79 9.11", "Cu 3.77 8.82 9.11", "Cu 8.80 3.79 9.10", "Cu 3.77 3.79 9.10", "Cu 8.80 8.82 9.10", "Cu 7.55 0.00 7.41", "Cu 2.52 0.00 7.41", "Cu 7.55 5.04 7.41", "Cu 2.52 5.04 7.41", "Cu 5.04 0.00 7.34", "Cu 7.55 2.52 7.34", "Cu 0.00 5.03 7.34", "Cu 2.52 7.55 7.34", "Cu 2.52 2.52 7.34", "Cu 7.55 7.55 7.34", "Cu 0.00 10.07 7.34", "Cu 5.04 5.04 7.34", "Cu 0.00 2.52 7.30", "Cu 5.04 2.52 7.30", "Cu 5.04 7.55 7.30", "Cu 0.00 7.55 7.30", "Cu 3.77 3.78 5.56", "Cu 3.77 8.82 5.56", "Cu 6.30 3.78 5.56", "Cu 6.30 8.82 5.56", "Cu 8.80 3.78 5.56", "Cu 8.80 8.82 5.56", "Cu 8.80 1.25 5.56", "Cu 3.77 6.29 5.56", "Cu 3.77 1.25 5.56", "Cu 6.30 6.29 5.56", "Cu 8.80 6.29 5.56", "Cu 1.27 3.78 5.56", "Cu 1.27 6.29 5.56", "Cu 1.27 8.82 5.56", "Cu 1.27 1.25 5.56", "Cu 6.30 1.25 5.56"]}, "run_times": ["r²SCAN+rVV10 relaxation of the starting surface in our DFT code, with other functionals' single points (80 atoms): 1,246 s on 16 vCPUs (AMD EPYC).", "r²SCAN+rVV10 relaxations of a gas in our DFT code, with other functionals' single points, 7 runs (1 to 3 atoms): 29 to 643 s each on 8 vCPUs (AMD EPYC).", "relaxations with the treatment undone, on the learned potential PET-MAD-S (1.6): 32 s on 32 vCPUs (AMD EPYC).", "r²SCAN+rVV10 relaxations of the surfaces that products leave behind, in our DFT code, with other functionals' single points, 2 runs (79 to 82 atoms): 640 to 2,340 s each on 32 vCPUs (AMD EPYC).", "basin hopping on the learned potentials PET-MAD-XS and PET-MAD-S (1.6), 2 runs (84 atoms): 509 to 610 s each on 16 vCPUs (AMD EPYC, Intel Xeon).", "r²SCAN+rVV10 relaxations of a coverage's candidates in our DFT code, with other functionals' single points (84 atoms): 1,902 s on 32 vCPUs (AMD EPYC).", "relaxations with a learned potential, and not DFT (84 atoms): 1 s on one shared H100."]}